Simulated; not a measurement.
{"material": "Sb(0001) on Ga₂O₃(01−12) (corundum structure)", "family": "metal films on oxides and halides", "design": {"metal": "Sb(0001)", "substrate": "alpha-Ga2O3(01-12)"}, "interface": "Sb(0001) on Ga₂O₃(01−12) (corundum structure)", "metal_structure": "α-arsenic", "model": "A clean film on a clean face, at 0 K. It is strained to a common cell with at least six of its atoms to a layer, and never to a smaller one or a multiple of that, even where the two lattices match, so it usually meets the face at many different sites. The work of adhesion is the work to part them, or twice the metal's surface energy if that is less. The contact angle follows from it by the Young–Dupré equation.", "method": "r²SCAN+rVV10 with PAW at 450 eV, in the DFT code. The learned potential PET-MAD searched for the face's reconstruction and the film's placing, and DFT relaxed the lowest that it found, with the ceramic's lower half held and the film's outer layers rigid. There is no dipole correction. Each material's crystal and surface energy, and an insulator's band edges, were calculated once beforehand, and aren't among this design's timed runs.", "check_against_measurements": {"summary": "The work of adhesion was compared with published wetting, mostly read at second hand (Harding 1970, Ogino 1973, Li 1992, Gladkikh 2015, and others). Nearly all is of liquid drops, whose works were divided by 0.78, the median ratio of the liquids' measured tensions to the calculated surface energies. On 46 pairs, changes were 0.73 J/m² off, against 0.84 for predicting none, but changes of substrate alone were no better than predicting none, and Fe, Co and Ni on silica came out about 1 J/m² too low. So the least change is supported only for a change of metal. A single contact angle, fitted to all pairs, does better, at 0.60. Pairs that reacted in the laboratory were left out, though some are allowed here, such as Ti on MgO. The angle was not scored, and the height and the barrier are unchecked. Three pairs that were found later, on Y₂O₃ and BaTiO₃, were missed by 0.4 to 0.6 J/m², and leave those figures nearly as they are. Only 16 of the listed crystals were compared, so the rest are unchecked, as are films of Sb, Bi and compounds.", "properties": {"work of adhesion": {"bar": "missed, with an error in a change of 0.73 J/m² where at most 0.45 was allowed, and 73% of signs right where 80% were needed", "least_change_taken_as_resolved": "0.8 J/m²"}}, "failed": {"a work of adhesion's change between two substrates": "an error in a change of 0.68 J/m², against a bar of 0.45 and 0.60 for predicting no change"}}, "work_of_adhesion_J_per_m2": 0.51, "work_to_part_J_per_m2": 0.51, "work_to_part_before_sides_relax_J_per_m2": 0.57, "work_to_part_by_PET_MAD_J_per_m2": 0.27, "given_back_as_sides_relax_J_per_m2": {"film": 0.02, "ceramic": 0.05}, "contact_angle_degrees": 46, "metal_surface_energy_J_per_m2": 0.3, "ceramic_surface_energy_mean_of_both_faces_J_per_m2": 1.77, "first_layer_above_highest_ceramic_atom_angstrom": 2.5, "first_layer_to_nearest_ceramic_atom": {"Sb–O": {"least_angstrom": 2.91, "mean_angstrom": 3.18, "film_atoms": 8, "film_atoms_near_the_least": 5, "near_means_within_angstrom": 0.35}, "Sb–Ga": {"least_angstrom": 2.93, "mean_angstrom": 3.11, "film_atoms": 8, "film_atoms_near_the_least": 7, "near_means_within_angstrom": 0.35}}, "in_the_top_angstrom_of_a_cell_of_the_bare_face": "4 O and 2 Ga", "area_angstrom2": 132.1, "film_principal_strains": [0.0605, -0.0401], "angle_as_laid_between_film_shortest_in_plane_bond_and_face_shortest_repeat_degrees": 8.7, "k_mesh": [2, 2, 1], "electron_barrier_with_HSE06_edges_eV": 1.79, "ceramic_HSE06_gap_on_its_mesh_eV": 4.76, "barrier_range_over_the_middle_atoms_eV": 0.14, "barrier_definition": "The bulk's HSE06 conduction edge, lined up on the electrostatic potential at the slab's middle atoms, less the slab's r²SCAN+rVV10 Fermi level. The range is the span of those atoms' line-ups. That span is between single sites of a thin, relaxed slab, and isn't the mean's error. In 173 test designs the innermost atoms alone moved the mean by at most about 0.25 eV.", "bulk_HSE06_and_r2SCAN_edges_seconds_on_16_CPUs": 32, "crystals": ["Sb is indexed in R-3m, with a = 4.328 Å, c = 11.344 Å, as DFT relaxed it. It started from the Crystallography Open Database's entry 9009655, which PET-MAD relaxed first."], "structure_relaxed_by_PET_MAD": {"cell_angstrom": [[-9.949, 5.311, 0.0], [-4.974, -10.622, 0.0], [0.0, 0.0, 32.218]], "elements": ["O", "O", "O", "O", "O", "O", "O", "O", "O", "O", "Ga", "Ga", "Ga", "Ga", "Ga", "Ga", "Ga", "Ga", "Ga", "Ga", "O", "O", "O", "O", "O", "O", "O", "O", "O", "O", "Ga", "Ga", "Ga", "Ga", "Ga", "Ga", "Ga", "Ga", "Ga", "Ga", "O", "O", "O", "O", "O", "O", "O", "O", "O", "O", "O", "O", "O", "O", "O", "O", "O", "O", "O", "O", "Ga", "Ga", "Ga", "Ga", "Ga", "Ga", "Ga", "Ga", "Ga", "Ga", "O", "O", "O", "O", "O", "O", "O", "O", "O", "O", "Ga", "Ga", "Ga", "Ga", "Ga", "Ga", "Ga", "Ga", "Ga", "Ga", "O", "O", "O", "O", "O", "O", "O", "O", "O", "O", "O", "O", "O", "O", "O", "O", "O", "O", "O", "O", "Ga", "Ga", "Ga", "Ga", "Ga", "Ga", "Ga", "Ga", "Ga", "Ga", "O", "O", "O", "O", "O", "O", "O", "O", "O", "O", "Ga", "Ga", "Ga", "Ga", "Ga", "Ga", "Ga", "Ga", "Ga", "Ga", "O", "O", "O", "O", "O", "O", "O", "O", "O", "O", "Sb", "Sb", "Sb", "Sb", "Sb", "Sb", "Sb", "Sb", "Sb", "Sb", "Sb", "Sb", "Sb", "Sb", "Sb", "Sb", "Sb", "Sb", "Sb", "Sb", "Sb", "Sb", "Sb", "Sb", "Sb", "Sb", "Sb", "Sb", "Sb", "Sb", "Sb", "Sb", "Sb", "Sb", "Sb", "Sb", "Sb", "Sb", "Sb", "Sb", "Sb", "Sb", "Sb", "Sb", "Sb", "Sb", "Sb", "Sb"], "positions_angstrom": [[-8.204, -1.093, 5.5], [-8.204, 4.218, 5.5], [-3.229, -1.093, 5.5], [-8.204, -6.404, 5.5], [-3.229, -6.404, 5.5], [-9.21, -3.748, 5.5], [-9.21, 1.563, 5.5], [-4.236, -3.748, 5.5], [-4.236, 1.563, 5.5], [-14.185, -3.748, 5.5], [-7.628, -4.633, 5.912], [-7.628, 0.678, 5.912], [-2.653, -4.633, 5.912], [-2.653, 0.678, 5.912], [-12.602, -4.633, 5.912], [-9.786, -1.977, 5.912], [-9.786, 3.334, 5.912], [-4.812, -1.977, 5.912], [-9.786, -7.288, 5.912], [-4.812, -7.288, 5.912], [-5.939, -0.509, 6.48], [-10.914, -5.82, 6.48], [-0.965, -0.509, 6.48], [-5.939, -5.82, 6.48], [-10.914, -0.509, 6.48], [-6.5, -3.164, 6.481], [-6.5, 2.147, 6.481], [-1.526, -3.164, 6.481], [-6.5, -8.475, 6.481], [-11.475, -3.164, 6.481], [-7.426, -1.673, 7.292], [-7.426, 3.638, 7.292], [-2.451, -1.673, 7.292], [-7.426, -6.984, 7.292], [-12.4, -1.673, 7.292], [-9.988, -4.328, 7.292], [-9.988, 0.983, 7.292], [-5.014, -4.328, 7.292], [-5.014, 0.983, 7.292], [-5.014, -9.639, 7.292], [-8.238, -5.067, 7.727], [-8.238, 0.244, 7.727], [-3.264, -5.067, 7.727], [-3.264, 0.244, 7.727], [-13.213, -5.067, 7.727], [-9.175, -2.412, 7.727], [-9.175, 2.899, 7.727], [-4.201, -2.412, 7.727], [-9.175, -7.723, 7.727], [-4.201, -7.723, 7.727], [-5.742, -4.171, 9.079], [-5.742, 1.14, 9.079], [-10.716, 1.14, 9.079], [-5.742, -9.482, 9.079], [-10.716, -4.171, 9.079], [-6.696, -1.516, 9.079], [-11.67, -6.827, 9.079], [-1.721, -1.516, 9.079], [-6.696, -6.827, 9.079], [-11.67, -1.516, 9.079], [-9.947, -2.28, 9.455], [-9.947, 3.031, 9.455], [-4.972, -2.28, 9.455], [-9.947, -7.591, 9.455], [-4.972, -7.591, 9.455], [-7.466, -4.936, 9.455], [-7.466, 0.375, 9.455], [-2.491, -4.936, 9.455], [-2.491, 0.375, 9.455], [-12.44, -4.936, 9.455], [-8.438, -3.47, 10.206], [-8.438, 1.841, 10.206], [-3.464, -3.47, 10.206], [-3.464, 1.841, 10.206], [-13.413, -3.47, 10.206], [-8.972, -0.815, 10.206], [-8.972, 4.496, 10.206], [-3.998, -0.815, 10.206], [-8.972, -6.126, 10.206], [-3.998, -6.126, 10.206], [-9.948, -4.66, 10.95], [-9.944, 0.656, 10.962], [-4.972, -4.659, 10.958], [-4.972, 0.655, 10.956], [-4.974, -9.969, 10.951], [-7.462, -2.003, 10.947], [-7.466, 3.306, 10.964], [-2.483, -2.005, 10.955], [-7.475, -7.313, 10.968], [-12.447, -2.001, 10.956], [-5.74, -2.777, 11.338], [-5.738, 2.542, 11.343], [-10.708, 2.537, 11.345], [-5.745, -8.076, 11.338], [-10.722, -2.772, 11.332], [-6.698, -0.113, 11.331], [-11.669, -5.429, 11.336], [-1.724, -0.112, 11.33], [-6.693, -5.43, 11.347], [-11.668, -0.115, 11.342], [-8.241, -1.865, 12.687], [-8.219, 3.445, 12.73], [-3.247, -1.866, 12.707], [-8.228, -7.18, 12.733], [-13.214, -1.867, 12.704], [-9.168, -4.521, 12.692], [-9.185, 0.784, 12.721], [-4.201, -4.523, 12.714], [-4.214, 0.782, 12.709], [-14.149, -4.524, 12.69], [-7.425, -5.294, 13.13], [-7.431, 0.056, 13.103], [-12.388, 0.044, 13.122], [-2.474, 0.041, 13.101], [-12.421, -5.296, 13.109], [-9.99, -2.598, 13.094], [-9.96, 2.679, 13.13], [-4.986, -2.621, 13.107], [-9.984, -7.938, 13.131], [-5.029, -7.902, 13.111], [-5.934, -1.15, 13.9], [-10.931, -6.442, 13.947], [-0.966, -1.135, 13.914], [-5.952, -6.431, 13.968], [-10.909, -1.138, 13.934], [-6.498, -3.798, 13.96], [-6.501, 1.516, 13.936], [-11.464, 1.522, 13.957], [-6.507, -9.109, 13.921], [-11.476, -3.805, 13.926], [-7.603, -2.312, 14.471], [-7.588, 3.003, 14.605], [-2.61, -2.3, 14.533], [-7.614, -7.643, 14.599], [-12.585, -2.327, 14.514], [-9.823, -4.96, 14.466], [-9.795, 0.33, 14.578], [-4.815, -4.964, 14.537], [-4.848, 0.326, 14.542], [-4.852, -10.272, 14.475], [-8.159, -0.548, 14.938], [-13.215, -5.819, 14.979], [-3.222, -0.527, 14.958], [-8.249, -5.843, 14.969], [-3.207, -5.859, 14.938], [-9.216, -3.182, 14.932], [-9.204, 2.121, 14.962], [-4.217, -3.177, 14.948], [-4.27, 2.108, 14.95], [-4.276, -8.49, 14.918], [-15.397, 4.43, 17.43], [-11.08, 3.646, 17.398], [-16.673, 8.361, 17.479], [-18.384, 1.05, 17.521], [-14.228, 0.388, 17.618], [-19.85, 5.053, 17.531], [-17.223, -2.838, 17.517], [-12.79, -3.53, 17.431], [-13.494, 2.884, 18.95], [-19.113, 7.48, 18.949], [-14.718, 6.826, 18.918], [-16.588, -0.519, 19.138], [-12.267, -1.17, 19.046], [-17.828, 3.551, 18.943], [-15.296, -4.51, 18.822], [-20.886, 0.167, 18.936], [-16.99, 5.926, 21.427], [-12.637, 5.262, 21.427], [-8.284, 4.598, 21.427], [-20.099, 2.606, 21.427], [-15.746, 1.942, 21.427], [-11.393, 1.278, 21.427], [-18.855, -1.377, 21.427], [-14.502, -2.041, 21.427], [-15.124, 4.377, 22.937], [-10.772, 3.713, 22.937], [-16.368, 8.36, 22.937], [-18.233, 1.057, 22.937], [-13.881, 0.393, 22.937], [-19.477, 5.04, 22.937], [-16.99, -2.926, 22.937], [-12.637, -3.59, 22.937], [-13.259, 2.828, 25.208], [-18.855, 7.475, 25.208], [-14.502, 6.811, 25.208], [-16.368, -0.492, 25.208], [-12.015, -1.156, 25.208], [-17.612, 3.491, 25.208], [-15.124, -4.475, 25.208], [-20.721, 0.172, 25.208], [-16.99, 5.926, 26.718], [-12.637, 5.262, 26.718], [-8.284, 4.598, 26.718], [-20.099, 2.606, 26.718], [-15.746, 1.942, 26.718], [-11.393, 1.278, 26.718], [-18.855, -1.377, 26.718], [-14.502, -2.041, 26.718]]}, "structure_relaxed_by_DFT": {"cell_angstrom": [[-9.949, 5.311, 0.0], [-4.974, -10.622, 0.0], [0.0, 0.0, 32.218]], "elements": ["O", "O", "O", "O", "O", "O", "O", "O", "O", "O", "Ga", "Ga", "Ga", "Ga", "Ga", "Ga", "Ga", "Ga", "Ga", "Ga", "O", "O", "O", "O", "O", "O", "O", "O", "O", "O", "Ga", "Ga", "Ga", "Ga", "Ga", "Ga", "Ga", "Ga", "Ga", "Ga", "O", "O", "O", "O", "O", "O", "O", "O", "O", "O", "O", "O", "O", "O", "O", "O", "O", "O", "O", "O", "Ga", "Ga", "Ga", "Ga", "Ga", "Ga", "Ga", "Ga", "Ga", "Ga", "O", "O", "O", "O", "O", "O", "O", "O", "O", "O", "Ga", "Ga", "Ga", "Ga", "Ga", "Ga", "Ga", "Ga", "Ga", "Ga", "O", "O", "O", "O", "O", "O", "O", "O", "O", "O", "O", "O", "O", "O", "O", "O", "O", "O", "O", "O", "Ga", "Ga", "Ga", "Ga", "Ga", "Ga", "Ga", "Ga", "Ga", "Ga", "O", "O", "O", "O", "O", "O", "O", "O", "O", "O", "Ga", "Ga", "Ga", "Ga", "Ga", "Ga", "Ga", "Ga", "Ga", "Ga", "O", "O", "O", "O", "O", "O", "O", "O", "O", "O", "Sb", "Sb", "Sb", "Sb", "Sb", "Sb", "Sb", "Sb", "Sb", "Sb", "Sb", "Sb", "Sb", "Sb", "Sb", "Sb", "Sb", "Sb", "Sb", "Sb", "Sb", "Sb", "Sb", "Sb", "Sb", "Sb", "Sb", "Sb", "Sb", "Sb", "Sb", "Sb", "Sb", "Sb", "Sb", "Sb", "Sb", "Sb", "Sb", "Sb", "Sb", "Sb", "Sb", "Sb", "Sb", "Sb", "Sb", "Sb"], "positions_angstrom": [[-8.204, -1.093, 5.5], [-8.204, 4.218, 5.5], [-3.229, -1.093, 5.5], [-8.204, -6.404, 5.5], [-3.229, -6.404, 5.5], [-9.21, -3.748, 5.5], [-9.21, 1.563, 5.5], [-4.236, -3.748, 5.5], [-4.236, 1.563, 5.5], [-14.185, -3.748, 5.5], [-7.628, -4.633, 5.912], [-7.628, 0.678, 5.912], [-2.653, -4.633, 5.912], [-2.653, 0.678, 5.912], [-12.602, -4.633, 5.912], [-9.786, -1.977, 5.912], [-9.786, 3.334, 5.912], [-4.812, -1.977, 5.912], [-9.786, -7.288, 5.912], [-4.812, -7.288, 5.912], [-5.939, -0.509, 6.48], [-10.914, -5.82, 6.48], [-0.965, -0.509, 6.48], [-5.939, -5.82, 6.48], [-10.914, -0.509, 6.48], [-6.5, -3.164, 6.481], [-6.5, 2.147, 6.481], [-1.526, -3.164, 6.481], [-6.5, -8.475, 6.481], [-11.475, -3.164, 6.481], [-7.426, -1.673, 7.292], [-7.426, 3.638, 7.292], [-2.451, -1.673, 7.292], [-7.426, -6.984, 7.292], [-12.4, -1.673, 7.292], [-9.988, -4.328, 7.292], [-9.988, 0.983, 7.292], [-5.014, -4.328, 7.292], [-5.014, 0.983, 7.292], [-5.014, -9.639, 7.292], [-8.238, -5.067, 7.727], [-8.238, 0.244, 7.727], [-3.264, -5.067, 7.727], [-3.264, 0.244, 7.727], [-13.213, -5.067, 7.727], [-9.175, -2.412, 7.727], [-9.175, 2.899, 7.727], [-4.201, -2.412, 7.727], [-9.175, -7.723, 7.727], [-4.201, -7.723, 7.727], [-5.742, -4.171, 9.079], [-5.742, 1.14, 9.079], [-10.716, 1.14, 9.079], [-5.742, -9.482, 9.079], [-10.716, -4.171, 9.079], [-6.696, -1.516, 9.079], [-11.67, -6.827, 9.079], [-1.721, -1.516, 9.079], [-6.696, -6.827, 9.079], [-11.67, -1.516, 9.079], [-9.947, -2.28, 9.455], [-9.947, 3.031, 9.455], [-4.972, -2.28, 9.455], [-9.947, -7.591, 9.455], [-4.972, -7.591, 9.455], [-7.466, -4.936, 9.455], [-7.466, 0.375, 9.455], [-2.491, -4.936, 9.455], [-2.491, 0.375, 9.455], [-12.44, -4.936, 9.455], [-8.438, -3.47, 10.206], [-8.438, 1.841, 10.206], [-3.464, -3.47, 10.206], [-3.464, 1.841, 10.206], [-13.413, -3.47, 10.206], [-8.972, -0.815, 10.206], [-8.972, 4.496, 10.206], [-3.998, -0.815, 10.206], [-8.972, -6.126, 10.206], [-3.998, -6.126, 10.206], [-9.949, -4.662, 10.952], [-9.946, 0.653, 10.966], [-4.972, -4.661, 10.963], [-4.973, 0.653, 10.958], [-4.974, -9.97, 10.952], [-7.458, -2.003, 10.948], [-7.464, 3.304, 10.971], [-2.479, -2.006, 10.956], [-7.475, -7.314, 10.974], [-12.446, -2.001, 10.958], [-5.737, -2.775, 11.326], [-5.735, 2.546, 11.332], [-10.704, 2.54, 11.331], [-5.744, -8.073, 11.327], [-10.72, -2.77, 11.318], [-6.702, -0.11, 11.318], [-11.671, -5.426, 11.325], [-1.725, -0.109, 11.315], [-6.695, -5.428, 11.336], [-11.673, -0.113, 11.329], [-8.239, -1.873, 12.667], [-8.211, 3.439, 12.72], [-3.241, -1.869, 12.688], [-8.221, -7.185, 12.725], [-13.213, -1.873, 12.688], [-9.166, -4.526, 12.677], [-9.191, 0.78, 12.709], [-4.205, -4.527, 12.703], [-4.215, 0.779, 12.692], [-14.15, -4.528, 12.674], [-7.426, -5.293, 13.129], [-7.437, 0.068, 13.1], [-12.393, 0.052, 13.119], [-2.476, 0.048, 13.094], [-12.426, -5.295, 13.108], [-9.984, -2.59, 13.085], [-9.947, 2.677, 13.128], [-4.975, -2.618, 13.103], [-9.977, -7.932, 13.128], [-5.026, -7.896, 13.107], [-5.936, -1.145, 13.871], [-10.932, -6.434, 13.926], [-0.966, -1.133, 13.882], [-5.954, -6.425, 13.956], [-10.912, -1.135, 13.913], [-6.489, -3.795, 13.946], [-6.496, 1.522, 13.92], [-11.457, 1.525, 13.943], [-6.503, -9.104, 13.904], [-11.47, -3.798, 13.903], [-7.589, -2.299, 14.453], [-7.574, 3.016, 14.616], [-2.592, -2.284, 14.521], [-7.603, -7.633, 14.61], [-12.575, -2.316, 14.501], [-9.831, -4.945, 14.452], [-9.807, 0.338, 14.589], [-4.826, -4.949, 14.545], [-4.854, 0.335, 14.531], [-4.864, -10.261, 14.459], [-8.161, -0.532, 14.894], [-13.223, -5.802, 14.944], [-3.221, -0.507, 14.915], [-8.256, -5.828, 14.939], [-3.208, -5.843, 14.901], [-9.206, -3.162, 14.893], [-9.194, 2.132, 14.93], [-4.204, -3.156, 14.91], [-4.265, 2.123, 14.914], [-4.267, -8.473, 14.88], [-15.438, 4.408, 17.392], [-11.085, 3.656, 17.343], [-16.662, 8.362, 17.437], [-18.402, 1.045, 17.473], [-14.271, 0.371, 17.558], [-19.878, 5.055, 17.494], [-17.221, -2.843, 17.478], [-12.786, -3.552, 17.401], [-13.544, 2.848, 18.902], [-19.148, 7.474, 18.908], [-14.75, 6.799, 18.886], [-16.617, -0.513, 19.113], [-12.314, -1.18, 19.014], [-17.887, 3.517, 18.925], [-15.319, -4.523, 18.79], [-20.912, 0.148, 18.925], [-16.992, 5.952, 21.277], [-12.639, 5.288, 21.277], [-8.287, 4.624, 21.277], [-20.101, 2.633, 21.277], [-15.748, 1.969, 21.277], [-11.396, 1.305, 21.277], [-18.857, -1.35, 21.277], [-14.505, -2.014, 21.277], [-15.126, 4.403, 22.788], [-10.774, 3.739, 22.788], [-16.37, 8.386, 22.788], [-18.236, 1.084, 22.788], [-13.883, 0.42, 22.788], [-19.479, 5.067, 22.788], [-16.992, -2.9, 22.788], [-12.639, -3.563, 22.788], [-13.261, 2.854, 25.059], [-18.857, 7.501, 25.059], [-14.505, 6.837, 25.059], [-16.37, -0.465, 25.059], [-12.018, -1.129, 25.059], [-17.614, 3.518, 25.059], [-15.126, -4.449, 25.059], [-20.723, 0.198, 25.059], [-16.992, 5.952, 26.569], [-12.639, 5.288, 26.569], [-8.287, 4.624, 26.569], [-20.101, 2.633, 26.569], [-15.748, 1.969, 26.569], [-11.396, 1.305, 26.569], [-18.857, -1.35, 26.569], [-14.505, -2.014, 26.569]]}, "run_times": ["search of a film's placings with PET-MAD (198 atoms): 116 s on 16 vCPUs (AMD EPYC).", "r²SCAN+rVV10 relaxation of a slab, 5 runs (48 to 198 atoms): 39 to 481 s each on 16 vCPUs (AMD EPYC).", "r²SCAN+rVV10 levels of a slab (198 atoms): 170 s on 16 vCPUs (AMD EPYC)."]}